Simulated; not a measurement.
{"subject": "A step of wet etching: the Si–N bond of Si(NH₂)₂(OH)–NHSiH₃, attacked in water by F⁻, with 4 further water molecules", "context": "The cluster is a free molecule that stands for one site of silicon nitride, with no lattice to hold it. The etchant is met in ammonium fluoride and buffered HF. Clusters and etchants are crossed systematically, so this needn't be a workable etch, and one step's rate isn't a film's etch rate.", "cluster_smiles": "N[Si:1](N)(O)[NH:2][SiH3]", "etchant_smiles": "[F-:3]", "numbered_atoms": "1 is the centre, 2 leaves it, and 3 or an atom like it attacks. Protons on N, O, S and halogens are free to move, so the names are of the starting forms.", "total_charge": -1, "method": {"search": "A learned potential (OrbMol-v2), with a correction for the solvent that we fitted to DFT, searched at random for the complexes, intermediates and saddles, with protons passing directly or by way of the other molecules. It kept only paths on which the named etchant breaks the named bond, though a water may bind the centre too, and which leave the cluster's other bonds whole. So an attack by another of the molecules, on another bond or on a capping group may be faster. Most of that search ran on a quicker network that we taught to copy the potential, which then refined the lowest. All structures are closed shells, so no path by way of radicals, or of the solid's own electrons and holes, was searched.", "structures_and_vibrations": "B3LYP-D4 in PySCF, in a C-PCM continuum of water with SMD's radii (but at least 2 Å for metals), then converged the lowest candidates, followed each saddle downhill to both its ends by relaxations in short steps, and gave the vibrations, by differences of its forces. Its basis is def2-SVP on H to F, and def2-TZVP on heavier atoms without the main groups' f functions, with diffuse functions on N, chalcogens and halogens. Every structure, vibration and energy here is from DFT or beyond. ", "energies": "Final energies are single points by PySCF, in the def2-TZVPD basis with density fitting, in SMD's continuum of water at 25 °C, with SMD18's radii for Br and I and at least 2 Å for each metal. Elements past Kr have def2's scalar-relativistic core potentials, and there is no other relativity, no spin–orbit coupling and no counterpoise correction. The second continuum is C-PCM, with 1.2 times the van der Waals radii (1.32 Å for H, and at least 2.4 Å for metals) and no surface tensions. The values in a vacuum are on the same structures. There most ions with two or more negative charges don't bind their last electrons, which only the basis holds in. CCSD(T) is a composite estimate of its basis limit in a vacuum, with ωB97M-V's solvation energy added: Hartree–Fock in quadruple zeta, MP2's correlation extrapolated from triple and quadruple zeta (both by PySCF), and Psi4's DLPNO-CCSD(T) less its local MP2 in triple zeta, with its normal cut-offs, but for a tight one on pairs and looser ones on triples. The bases are jun-cc-pV(n+d)Z for H, B to F and Al to Cl, cc-pwCVnZ for the d block, and aug-cc-pwCVnZ less its highest diffuse shell for the heavier p block, with core potentials from Cu on. The d block's outer cores and the heavier p block's d shells are correlated, and other cores are frozen. On 14 small reactions of ours, the local approximation was 0.014 eV (0.6% of their mean size) from canonical CCSD(T) on average, and at most 0.04 eV (3%), and bound every complex a little too weakly.", "charges_and_bond_orders": "Charges, Wiberg's bond orders (both in intrinsic atomic orbitals) and frontier levels are ωB97M-V's in SMD. Atoms are numbered by their lines in that point's own structure, and angles are in degrees.", "free_energies": "A free energy adds to each method's energy the zero-point and thermal terms of a rigid rotor and harmonic oscillator, with Grimme's free-rotor entropy for soft modes, at 1 mol/L. Each state is the lowest arrangement that was found for it, with no symmetry number or entropy of conformers, so values are for one bond. Changes of conformer and of hydrogen bonds, the moves of protons away from an intermediate's centre or within the reactants' and products' complexes, and a metal's uptake of water are all taken to be fast.", "barriers_and_rates": "The barrier is the largest rise in free energy along the path, from the separate reactants, their complex, or any intermediate that is reached before that rise's top. B3LYP-D4, with estimated thermal terms, judges which minima off the path are so reached. But where such a minimum seemed deep enough to raise the barrier, and its way in lay within about 30 kJ/mol of that top, ωB97M-V at 25 °C settles it for all methods. Every method's barrier is along the path that is lowest by ωB97M-V, which needn't be its own lowest. Rates are Eyring's, with no tunnelling or recrossing. The continuum is that of pure water at 25 °C at every temperature, which is a rough stand-in for a hot or concentrated bath, and its own entropy is counted in the energy. Bringing molecules together costs a gas's entropy here, so a barrier from the separate reactants probably grows too fast with temperature, by roughly 15 kJ/mol in 100 K, and these rates give no reliable activation energy."}, "known_errors": "These calculations missed their check against measurements, in every method. On 31 measured rates of molecules in water, ωB97M-V's barriers are 13 kJ/mol (17%) off on average, which is over a hundredfold in rate. It orders 49 of 53 clearly different pairs of molecules' rates rightly, but its differences are about as far off as the measured ones are large. Against 19 etch rates of Si, Ge and their compounds, each taken as one site's barrier, it's 27 kJ/mol (30%) off, and orders only 16 of 21 clear pairs rightly, so it doesn't predict selectivities. Its 22 activation energies are 30 kJ/mol (51%) too low on average. No molecule tested an oxidation, fluoride's attack on Si, or any bond of Si or Ge but Si–O, and nothing tested HfO₂, ZrO₂, a low-k film or any III–V compound but AlN. For Si–N bonds, ωB97M-V's barriers are 38 kJ/mol (40%) too low on average against six etch rates of silicon nitride, and they wrongly make it faster than silica in dilute HF. In our own tests, three new searches in place of the one, with an earlier and less thorough way of following them up, moved 102 barriers by 4 kJ/mol (6%) on average, 13 of them by over 10, and by at most 26. Converging and vibrating the structures again in a triple-zeta basis on every atom moved 21 smaller cases' barriers by 1.2 kJ/mol (1.4%) on average, and by at most 4. The forces leave out the grid's response. Adding it, on a finer grid, moved 34 structures' free energies by 0.3 kJ/mol on average (0.4% of a typical barrier), and by at most 3.", "separate_reactants": {"about": "The zero of every level is the cluster alone at 1 mol/L, and the etchant together with its waters at 1 mol/L, each in the continuum. The etchant's waters are arranged as in a further search, for forms with fewer hydrogen bonds, whose softer vibrations lower the free energy. ", "cluster": {"centre": "Si2", "centre's_charge": 1.8, "centre's_neighbours": [{"atoms": "Si2–N5", "group": "NH(Si), which leaves", "length_ang": 1.723, "bond_order": 0.75, "charge": -1.21, "hydrogen_bonds_accepted": 0}, {"atoms": "Si2–N1", "group": "NH₂", "length_ang": 1.705, "bond_order": 0.84, "charge": -1.05, "hydrogen_bonds_accepted": 0, "angle_from_the_leaving_atom": 107}, {"atoms": "Si2–N3", "group": "NH₂", "length_ang": 1.713, "bond_order": 0.81, "charge": -1.06, "hydrogen_bonds_accepted": 0, "angle_from_the_leaving_atom": 121}, {"atoms": "Si2–O4", "group": "OH", "length_ang": 1.667, "bond_order": 0.7, "charge": -0.92, "hydrogen_bonds_accepted": 0, "angle_from_the_leaving_atom": 100}], "highest_filled_eV": -9.376, "lowest_empty_eV": 0.776}, "etchant_with_its_waters": {"molecules": "F⁻ + 4 H₂O", "highest_filled_eV": -11.175, "imaginary_modes_counted_as_real_per_cm": ["52i", "10i"]}}, "mechanism": "associative: the centre takes a new group, and the bond breaks afterwards", "lowest_path_found": [{"point": "the reactants' complex", "molecules": "Si₂H₉N₃O + F⁻ + 4 H₂O", "free_energy_at_25_C_kJ_per_mol": {"ωB97M-V": 29.5, "PBE0-D3(BJ)": 21.9, "r²SCAN-D4": 18.6, "LC-ωPBE-D3(BJ)": 32.7, "ωB97M-V in C-PCM": 28.2}, "energy_without_thermal_terms_by_ωB97M-V_kJ_per_mol": -53.3, "centre": "Si2", "centre's_charge": 1.8, "centre's_neighbours": [{"atoms": "Si2–N5", "group": "NH(Si), which leaves", "length_ang": 1.721, "bond_order": 0.77, "charge": -1.2, "hydrogen_bonds_accepted": 0}, {"atoms": "Si2–N1", "group": "NH₂", "length_ang": 1.727, "bond_order": 0.78, "charge": -1.03, "hydrogen_bonds_accepted": 1, "angle_from_the_leaving_atom": 111}, {"atoms": "Si2–N3", "group": "NH₂", "length_ang": 1.733, "bond_order": 0.76, "charge": -1.03, "hydrogen_bonds_accepted": 1, "angle_from_the_leaving_atom": 118}, {"atoms": "Si2–O4", "group": "OH", "length_ang": 1.641, "bond_order": 0.76, "charge": -0.94, "hydrogen_bonds_accepted": 0, "angle_from_the_leaving_atom": 102}]}, {"point": "saddle 1", "what": "Between the two ends of its descents, Si2–F7 forms.", "unstable_mode_per_cm": "114i", "that_mode_mostly_changes": ["Si2–F7"], "free_energy_at_25_C_kJ_per_mol": {"ωB97M-V": 63.3, "PBE0-D3(BJ)": 62.6, "r²SCAN-D4": 55.9, "LC-ωPBE-D3(BJ)": 68.0, "ωB97M-V in C-PCM": 66.6}, "energy_without_thermal_terms_by_ωB97M-V_kJ_per_mol": -22.9, "centre": "Si2", "centre's_charge": 1.79, "centre's_neighbours": [{"atoms": "Si2–N5", "group": "NH(Si), which leaves", "length_ang": 1.724, "bond_order": 0.75, "charge": -1.19, "hydrogen_bonds_accepted": 0}, {"atoms": "Si2–N1", "group": "NH₂", "length_ang": 1.743, "bond_order": 0.74, "charge": -1.0, "hydrogen_bonds_accepted": 1, "angle_from_the_leaving_atom": 114}, {"atoms": "Si2–N3", "group": "NH₂", "length_ang": 1.735, "bond_order": 0.76, "charge": -1.01, "hydrogen_bonds_accepted": 1, "angle_from_the_leaving_atom": 118}, {"atoms": "Si2–O4", "group": "OH", "length_ang": 1.686, "bond_order": 0.68, "charge": -0.93, "hydrogen_bonds_accepted": 0, "angle_from_the_leaving_atom": 102}, {"atoms": "Si2–F7", "group": "F", "length_ang": 2.437, "bond_order": 0.14, "charge": -0.7, "hydrogen_bonds_accepted": 2, "angle_from_the_leaving_atom": 79}]}, {"point": "intermediate 1", "what": "an adduct", "molecules": "Si₂H₉N₃OF⁻ + 4 H₂O", "free_energy_at_25_C_kJ_per_mol": {"ωB97M-V": 44.7, "PBE0-D3(BJ)": 43.7, "r²SCAN-D4": 34.8, "LC-ωPBE-D3(BJ)": 52.9, "ωB97M-V in C-PCM": 41.1}, "energy_without_thermal_terms_by_ωB97M-V_kJ_per_mol": -53.1, "centre": "Si2", "centre's_charge": 1.78, "centre's_neighbours": [{"atoms": "Si2–N5", "group": "NH(Si), which leaves", "length_ang": 1.751, "bond_order": 0.73, "charge": -1.18, "hydrogen_bonds_accepted": 0}, {"atoms": "Si2–N1", "group": "NH₂", "length_ang": 1.762, "bond_order": 0.72, "charge": -1.0, "hydrogen_bonds_accepted": 1, "angle_from_the_leaving_atom": 122}, {"atoms": "Si2–N3", "group": "NH₂", "length_ang": 1.774, "bond_order": 0.7, "charge": -0.99, "hydrogen_bonds_accepted": 1, "angle_from_the_leaving_atom": 119}, {"atoms": "Si2–O4", "group": "OH", "length_ang": 1.772, "bond_order": 0.56, "charge": -0.92, "hydrogen_bonds_accepted": 1, "angle_from_the_leaving_atom": 95}, {"atoms": "Si2–F7", "group": "F", "length_ang": 1.818, "bond_order": 0.39, "charge": -0.63, "hydrogen_bonds_accepted": 1, "angle_from_the_leaving_atom": 87}]}, {"point": "saddle 2", "what": "Between the two ends of its descents, H24 moves from O9 to N5.", "unstable_mode_per_cm": "871i", "that_mode_mostly_changes": ["O9–H24", "N5–H24"], "free_energy_at_25_C_kJ_per_mol": {"ωB97M-V": 82.1, "PBE0-D3(BJ)": 71.4, "r²SCAN-D4": 62.9, "LC-ωPBE-D3(BJ)": 83.1, "ωB97M-V in C-PCM": 79.4}, "energy_without_thermal_terms_by_ωB97M-V_kJ_per_mol": -3.8, "centre": "Si2", "centre's_charge": 1.8, "centre's_neighbours": [{"atoms": "Si2–N5", "group": "NH₂(Si), which leaves", "length_ang": 1.937, "bond_order": 0.47, "charge": -1.04, "hydrogen_bonds_accepted": 0}, {"atoms": "Si2–N1", "group": "NH₂", "length_ang": 1.753, "bond_order": 0.74, "charge": -1.01, "hydrogen_bonds_accepted": 1, "angle_from_the_leaving_atom": 91}, {"atoms": "Si2–N3", "group": "NH₂", "length_ang": 1.755, "bond_order": 0.74, "charge": -1.01, "hydrogen_bonds_accepted": 1, "angle_from_the_leaving_atom": 91}, {"atoms": "Si2–O4", "group": "OH", "length_ang": 1.692, "bond_order": 0.67, "charge": -0.91, "hydrogen_bonds_accepted": 0, "angle_from_the_leaving_atom": 88}, {"atoms": "Si2–F7", "group": "F", "length_ang": 1.749, "bond_order": 0.47, "charge": -0.67, "hydrogen_bonds_accepted": 0, "angle_from_the_leaving_atom": 179}], "other_changing_bonds": [{"atoms": "N5–H24", "length_ang": 1.225, "bond_order": 0.5}, {"atoms": "O9–H24", "length_ang": 1.305, "bond_order": 0.36}]}, {"point": "intermediate 2", "what": "an adduct", "molecules": "Si₂H₁₀N₃OF + OH⁻ + 3 H₂O", "free_energy_at_25_C_kJ_per_mol": {"ωB97M-V": 74.8, "PBE0-D3(BJ)": 70.5, "r²SCAN-D4": 61.6, "LC-ωPBE-D3(BJ)": 79.4, "ωB97M-V in C-PCM": 71.9}, "energy_without_thermal_terms_by_ωB97M-V_kJ_per_mol": -14.9, "centre": "Si2", "centre's_charge": 1.8, "centre's_neighbours": [{"atoms": "Si2–N5", "group": "NH₂(Si), which leaves", "length_ang": 2.105, "bond_order": 0.35, "charge": -0.96, "hydrogen_bonds_accepted": 0}, {"atoms": "Si2–N1", "group": "NH₂", "length_ang": 1.754, "bond_order": 0.73, "charge": -1.01, "hydrogen_bonds_accepted": 1, "angle_from_the_leaving_atom": 87}, {"atoms": "Si2–N3", "group": "NH₂", "length_ang": 1.731, "bond_order": 0.78, "charge": -1.05, "hydrogen_bonds_accepted": 0, "angle_from_the_leaving_atom": 87}, {"atoms": "Si2–O4", "group": "OH", "length_ang": 1.656, "bond_order": 0.75, "charge": -0.96, "hydrogen_bonds_accepted": 0, "angle_from_the_leaving_atom": 90}, {"atoms": "Si2–F7", "group": "F", "length_ang": 1.712, "bond_order": 0.49, "charge": -0.66, "hydrogen_bonds_accepted": 0, "angle_from_the_leaving_atom": 178}]}, {"point": "saddle 3", "what": "Between the two ends of its descents, Si2–N5 breaks and H16 moves from O4 to O10.", "unstable_mode_per_cm": "142i", "that_mode_mostly_changes": ["Si2–N5"], "free_energy_at_25_C_kJ_per_mol": {"ωB97M-V": 70.6, "PBE0-D3(BJ)": 67.7, "r²SCAN-D4": 57.7, "LC-ωPBE-D3(BJ)": 77.8, "ωB97M-V in C-PCM": 68.6}, "energy_without_thermal_terms_by_ωB97M-V_kJ_per_mol": -12.0, "note": "By ωB97M-V, with the thermal terms, it lies under a neighbouring minimum, and so is no barrier from that side.", "centre": "Si2", "centre's_charge": 1.83, "centre's_neighbours": [{"atoms": "Si2–N5", "group": "NH₂(Si), which leaves", "length_ang": 2.426, "bond_order": 0.2, "charge": -0.98, "hydrogen_bonds_accepted": 0}, {"atoms": "Si2–N1", "group": "NH₂", "length_ang": 1.743, "bond_order": 0.74, "charge": -1.02, "hydrogen_bonds_accepted": 1, "angle_from_the_leaving_atom": 82}, {"atoms": "Si2–N3", "group": "NH₂", "length_ang": 1.72, "bond_order": 0.8, "charge": -1.05, "hydrogen_bonds_accepted": 0, "angle_from_the_leaving_atom": 83}, {"atoms": "Si2–O4", "group": "OH", "length_ang": 1.634, "bond_order": 0.79, "charge": -0.97, "hydrogen_bonds_accepted": 0, "angle_from_the_leaving_atom": 86}, {"atoms": "Si2–F7", "group": "F", "length_ang": 1.675, "bond_order": 0.53, "charge": -0.64, "hydrogen_bonds_accepted": 0, "angle_from_the_leaving_atom": 177}], "other_changing_bonds": [{"atoms": "O4–H16", "length_ang": 1.024, "bond_order": 0.65}, {"atoms": "O10–H16", "length_ang": 1.546, "bond_order": 0.2}]}, {"point": "the products' complex", "molecules": "SiH₄N₂OF⁻ + SiH₅N + 4 H₂O", "free_energy_at_25_C_kJ_per_mol": {"ωB97M-V": 23.1, "PBE0-D3(BJ)": 17.0, "r²SCAN-D4": 9.6, "LC-ωPBE-D3(BJ)": 30.1, "ωB97M-V in C-PCM": 25.1}, "energy_without_thermal_terms_by_ωB97M-V_kJ_per_mol": -64.1, "centre": "Si2", "centre's_charge": 1.85, "centre's_neighbours": [{"atoms": "Si2–N5", "group": "NH₂(Si), which leaves", "length_ang": 3.661, "bond_order": 0, "charge": -1.01, "hydrogen_bonds_accepted": 1}, {"atoms": "Si2–N1", "group": "NH₂", "length_ang": 1.731, "bond_order": 0.75, "charge": -1.04, "hydrogen_bonds_accepted": 1}, {"atoms": "Si2–N3", "group": "NH₂", "length_ang": 1.734, "bond_order": 0.74, "charge": -1.04, "hydrogen_bonds_accepted": 1}, {"atoms": "Si2–O4", "group": "O", "length_ang": 1.582, "bond_order": 0.98, "charge": -1.07, "hydrogen_bonds_accepted": 3}, {"atoms": "Si2–F7", "group": "F", "length_ang": 1.644, "bond_order": 0.58, "charge": -0.61, "hydrogen_bonds_accepted": 0}]}], "barrier": {"at_25_C_kJ_per_mol": {"ωB97M-V": 82.1, "PBE0-D3(BJ)": 71.4, "r²SCAN-D4": 62.9, "LC-ωPBE-D3(BJ)": 83.1, "ωB97M-V in C-PCM": 79.4}, "range_over_the_methods_kJ_per_mol": 20.2, "that_range_as_percent_of_ωB97M-V's_barrier": 25, "by_ωB97M-V_it_runs": "from the separate reactants to saddle 2", "its_parts_by_ωB97M-V_kJ_per_mol": {"energy_in_a_vacuum": -59.2, "the_continuum": 55.4, "zero_point_energy": 13.3, "thermal_enthalpy": -12.2, "minus_T_times_entropy": 84.8}, "the_same_rise_by_the_structures'_B3LYP-D4_kJ_per_mol": 91.9}, "rates": [{"celsius": 25, "barrier_by_ωB97M-V_kJ_per_mol": 82.1, "log10_of_the_rate_per_second_with_1_mol_per_L_of_etchant": {"ωB97M-V": -1.6, "PBE0-D3(BJ)": 0.3, "r²SCAN-D4": 1.8, "LC-ωPBE-D3(BJ)": -1.8, "ωB97M-V in C-PCM": -1.1}, "log10_of_the_dilute_rate_constant_from_the_separate_reactants_by_ωB97M-V_L_per_mol_s": -1.6}, {"celsius": 80, "barrier_by_ωB97M-V_kJ_per_mol": 96.7, "log10_of_the_rate_per_second_with_1_mol_per_L_of_etchant": {"ωB97M-V": -1.4, "PBE0-D3(BJ)": 0.2, "r²SCAN-D4": 1.4, "LC-ωPBE-D3(BJ)": -1.6, "ωB97M-V in C-PCM": -1.0}}], "another_path": {"mechanism": "associative: the centre takes a new group, and the bond breaks afterwards", "points": ["the reactants' complex", {"point": "saddle 4", "what": "Between the two ends of its descents, Si2–F7 forms.", "unstable_mode_per_cm": "172i", "that_mode_mostly_changes": ["Si2–F7"], "free_energy_at_25_C_kJ_per_mol": {"ωB97M-V": 80.5, "PBE0-D3(BJ)": 80.5, "r²SCAN-D4": 69.7, "LC-ωPBE-D3(BJ)": 85.2, "ωB97M-V in C-PCM": 90.9}, "energy_without_thermal_terms_by_ωB97M-V_kJ_per_mol": -5.3, "centre": "Si2", "centre's_charge": 1.75, "centre's_neighbours": [{"atoms": "Si2–N5", "group": "NH(Si), which leaves", "length_ang": 1.734, "bond_order": 0.72, "charge": -1.2, "hydrogen_bonds_accepted": 0}, {"atoms": "Si2–N1", "group": "NH₂", "length_ang": 1.718, "bond_order": 0.81, "charge": -1.04, "hydrogen_bonds_accepted": 0, "angle_from_the_leaving_atom": 115}, {"atoms": "Si2–N3", "group": "NH₃", "length_ang": 1.95, "bond_order": 0.43, "charge": -0.77, "hydrogen_bonds_accepted": 0, "angle_from_the_leaving_atom": 96}, {"atoms": "Si2–O4", "group": "O", "length_ang": 1.59, "bond_order": 0.98, "charge": -1.08, "hydrogen_bonds_accepted": 2, "angle_from_the_leaving_atom": 116}, {"atoms": "Si2–F7", "group": "F", "length_ang": 2.285, "bond_order": 0.19, "charge": -0.65, "hydrogen_bonds_accepted": 3, "angle_from_the_leaving_atom": 86}]}, {"point": "intermediate 3", "what": "an adduct", "molecules": "Si₂H₉N₃OF⁻ + 4 H₂O", "free_energy_at_25_C_kJ_per_mol": {"ωB97M-V": 31.8, "PBE0-D3(BJ)": 30.2, "r²SCAN-D4": 17.3, "LC-ωPBE-D3(BJ)": 37.2, "ωB97M-V in C-PCM": 32.4}, "energy_without_thermal_terms_by_ωB97M-V_kJ_per_mol": -60.7, "centre": "Si2", "centre's_charge": 1.77, "centre's_neighbours": [{"atoms": "Si2–N5", "group": "NH(Si), which leaves", "length_ang": 1.748, "bond_order": 0.73, "charge": -1.18, "hydrogen_bonds_accepted": 0}, {"atoms": "Si2–N1", "group": "NH₃", "length_ang": 2.093, "bond_order": 0.35, "charge": -0.77, "hydrogen_bonds_accepted": 0, "angle_from_the_leaving_atom": 88}, {"atoms": "Si2–N3", "group": "NH₂", "length_ang": 1.763, "bond_order": 0.72, "charge": -1.01, "hydrogen_bonds_accepted": 1, "angle_from_the_leaving_atom": 122}, {"atoms": "Si2–O4", "group": "O", "length_ang": 1.623, "bond_order": 0.84, "charge": -1.04, "hydrogen_bonds_accepted": 3, "angle_from_the_leaving_atom": 120}, {"atoms": "Si2–F7", "group": "F", "length_ang": 1.74, "bond_order": 0.46, "charge": -0.65, "hydrogen_bonds_accepted": 0, "angle_from_the_leaving_atom": 90}]}, {"point": "saddle 5", "what": "Between the two ends of its descents, H28 moves from O11 to N5.", "unstable_mode_per_cm": "473i", "that_mode_mostly_changes": ["O11–H28", "N5–H28"], "free_energy_at_25_C_kJ_per_mol": {"ωB97M-V": 94.1, "PBE0-D3(BJ)": 86.5, "r²SCAN-D4": 72.7, "LC-ωPBE-D3(BJ)": 95.7, "ωB97M-V in C-PCM": 99.4}, "energy_without_thermal_terms_by_ωB97M-V_kJ_per_mol": 3.1, "note": "By ωB97M-V, with the thermal terms, it lies under a neighbouring minimum, and so is no barrier from that side.", "centre": "Si2", "centre's_charge": 1.78, "centre's_neighbours": [{"atoms": "Si2–N5", "group": "NH₂(Si), which leaves", "length_ang": 1.86, "bond_order": 0.52, "charge": -1.03, "hydrogen_bonds_accepted": 0}, {"atoms": "Si2–N1", "group": "NH₂", "length_ang": 1.722, "bond_order": 0.8, "charge": -1.04, "hydrogen_bonds_accepted": 0, "angle_from_the_leaving_atom": 115}, {"atoms": "Si2–N3", "group": "NH₃", "length_ang": 2.089, "bond_order": 0.34, "charge": -0.78, "hydrogen_bonds_accepted": 0, "angle_from_the_leaving_atom": 85}, {"atoms": "Si2–O4", "group": "O", "length_ang": 1.599, "bond_order": 0.96, "charge": -1.1, "hydrogen_bonds_accepted": 2, "angle_from_the_leaving_atom": 114}, {"atoms": "Si2–F7", "group": "F", "length_ang": 1.729, "bond_order": 0.47, "charge": -0.67, "hydrogen_bonds_accepted": 0, "angle_from_the_leaving_atom": 89}], "other_changing_bonds": [{"atoms": "N5–H28", "length_ang": 1.184, "bond_order": 0.54}, {"atoms": "O11–H28", "length_ang": 1.361, "bond_order": 0.31}]}, {"point": "intermediate 4", "what": "an adduct", "molecules": "Si₂H₁₀N₃OF + OH⁻ + 3 H₂O", "free_energy_at_25_C_kJ_per_mol": {"ωB97M-V": 99.9, "PBE0-D3(BJ)": 93.9, "r²SCAN-D4": 81.0, "LC-ωPBE-D3(BJ)": 102.3, "ωB97M-V in C-PCM": 105.7}, "energy_without_thermal_terms_by_ωB97M-V_kJ_per_mol": 1.7, "centre": "Si2", "centre's_charge": 1.78, "centre's_neighbours": [{"atoms": "Si2–N5", "group": "NH₂(Si), which leaves", "length_ang": 1.882, "bond_order": 0.49, "charge": -0.99, "hydrogen_bonds_accepted": 0}, {"atoms": "Si2–N1", "group": "NH₂", "length_ang": 1.72, "bond_order": 0.81, "charge": -1.04, "hydrogen_bonds_accepted": 0, "angle_from_the_leaving_atom": 115}, {"atoms": "Si2–N3", "group": "NH₃", "length_ang": 2.069, "bond_order": 0.36, "charge": -0.78, "hydrogen_bonds_accepted": 0, "angle_from_the_leaving_atom": 84}, {"atoms": "Si2–O4", "group": "O", "length_ang": 1.597, "bond_order": 0.97, "charge": -1.11, "hydrogen_bonds_accepted": 2, "angle_from_the_leaving_atom": 113}, {"atoms": "Si2–F7", "group": "F", "length_ang": 1.727, "bond_order": 0.47, "charge": -0.66, "hydrogen_bonds_accepted": 0, "angle_from_the_leaving_atom": 88}]}, {"point": "saddle 6", "what": "Between the two ends of its descents, Si2–N5 breaks and H14 moves from N3 to O11.", "unstable_mode_per_cm": "168i", "that_mode_mostly_changes": ["Si2–N5"], "free_energy_at_25_C_kJ_per_mol": {"ωB97M-V": 92.4, "PBE0-D3(BJ)": 88.0, "r²SCAN-D4": 76.2, "LC-ωPBE-D3(BJ)": 98.6, "ωB97M-V in C-PCM": 96.3}, "energy_without_thermal_terms_by_ωB97M-V_kJ_per_mol": 8.4, "note": "By ωB97M-V, with the thermal terms, it lies under a neighbouring minimum, and so is no barrier from that side.", "centre": "Si2", "centre's_charge": 1.81, "centre's_neighbours": [{"atoms": "Si2–N5", "group": "NH₂(Si), which leaves", "length_ang": 2.382, "bond_order": 0.22, "charge": -0.97, "hydrogen_bonds_accepted": 0}, {"atoms": "Si2–N1", "group": "NH₂", "length_ang": 1.703, "bond_order": 0.84, "charge": -1.05, "hydrogen_bonds_accepted": 0, "angle_from_the_leaving_atom": 85}, {"atoms": "Si2–N3", "group": "NH₃", "length_ang": 1.893, "bond_order": 0.5, "charge": -0.79, "hydrogen_bonds_accepted": 0, "angle_from_the_leaving_atom": 171}, {"atoms": "Si2–O4", "group": "O", "length_ang": 1.583, "bond_order": 0.97, "charge": -1.1, "hydrogen_bonds_accepted": 2, "angle_from_the_leaving_atom": 88}, {"atoms": "Si2–F7", "group": "F", "length_ang": 1.648, "bond_order": 0.56, "charge": -0.61, "hydrogen_bonds_accepted": 0, "angle_from_the_leaving_atom": 80}], "other_changing_bonds": [{"atoms": "N3–H14", "length_ang": 1.072, "bond_order": 0.72}]}, "the products' complex"], "barrier_at_25_C_kJ_per_mol": {"ωB97M-V": 99.9, "PBE0-D3(BJ)": 93.9, "r²SCAN-D4": 81.0, "LC-ωPBE-D3(BJ)": 102.3, "ωB97M-V in C-PCM": 105.7}}, "net_reaction": {"about": "That bond's reaction with the neutral reagent, between separate molecules in the continuum with no explicit water, each at 1 mol/L but for water, which is pure. Against eight measured equilibria, ωB97M-V's net reactions are 28 kJ/mol (109%) too favourable for the four in which HF replaces a borate's OH, and 6 (47%) off on average for the rest. Against the NBS tables (Wagman et al., J. Phys. Chem. Ref. Data 11, Suppl. 2, 1982), ωB97M-V in SMD hydrates a lone HF 14 kJ/mol (43%) too weakly, and a water 4 kJ/mol (16%) too strongly, which by itself makes the side with HF too high.", "smiles": "F + N[Si](N)(O)N[SiH3] >> N[SiH3] + N[Si](N)(O)F", "free_energy_at_25_C_kJ_per_mol": {"ωB97M-V": -82.7, "PBE0-D3(BJ)": -78.6, "r²SCAN-D4": -87.0, "LC-ωPBE-D3(BJ)": -78.6, "CCSD(T)": -80.7, "ωB97M-V in C-PCM": -83.0}, "energy_without_thermal_terms_by_ωB97M-V_kJ_per_mol": -74.8}, "other_saddles_or_held_points": {"about": "These are the structures' own B3LYP-D4 energies, with no thermal terms, above the reactants' complex. None is on the paths above.", "list": [{"between": ["the products' complex", "a side reaction's product"], "is_a_saddle": true, "energy_kJ_per_mol": 53.8, "changing_bonds_ang": ["Si–N 2.31", "O–Si 2.82"]}, {"between": ["the reactants' complex", "a side reaction's product"], "is_a_saddle": true, "energy_kJ_per_mol": 58.7, "changing_bonds_ang": ["Si–F 2.67"]}, {"between": ["intermediate 2", "a side reaction's product"], "is_a_saddle": true, "energy_kJ_per_mol": 61.9, "changing_bonds_ang": ["O–Si 2.79", "O–H 1.14", "O–H 1.29"]}, {"between": ["the products' complex", "intermediate 1"], "is_a_saddle": true, "energy_kJ_per_mol": 81.3, "changing_bonds_ang": ["Si–N 1.98", "N–H 1.22", "O–H 1.73", "O–H 1.31"]}]}, "starts_in_the_search": 9265, "series": ["Si–NHSiH₃, with NH₂ or OH on the centre, in which what changes is the number of OH groups on the centre", "Si(NH₂)₂(OH)–NHSiH₃ with each etchant"], "structures_ang": {"the separate cluster": ["N -0.468 0.579 2.081", "Si -0.015 0.574 0.437", "N 1.290 1.677 0.331", "O -1.118 1.071 -0.710", "N 0.180 -1.072 -0.034", "Si -0.251 -1.839 -1.521", "H -0.494 1.441 2.620", "H -1.112 -0.114 2.453", "H 1.650 1.953 -0.581", "H 2.042 1.643 1.017", "H -1.260 2.024 -0.802", "H 0.674 -1.667 0.631", "H -1.722 -1.955 -1.709", "H 0.326 -3.207 -1.509", "H 0.279 -1.109 -2.703"], "the reactants' complex": ["N 0.874 -1.158 1.444", "Si 1.135 -0.702 -0.202", "N 0.134 -1.788 -1.109", "O 0.670 0.831 -0.557", "N 2.814 -0.652 -0.574", "Si 3.731 0.636 -1.276", "F -1.747 1.520 0.050", "O -2.951 -1.508 2.102", "O -2.573 -0.931 -0.616", "O -2.642 3.754 -0.959", "O -1.134 0.641 2.504", "H 1.666 -1.117 2.083", "H 0.322 -1.995 1.634", "H 0.224 -2.783 -0.901", "H 0.148 -1.669 -2.123", "H -0.265 1.113 -0.350", "H 3.344 -1.501 -0.376", "H 5.122 0.150 -1.454", "H 3.764 1.850 -0.419", "H 3.202 1.054 -2.602", "H -2.892 -1.417 1.123", "H -2.365 -0.782 2.410", "H -2.369 0.015 -0.412", "H -1.677 -1.314 -0.796", "H -2.434 3.722 -1.904", "H -2.295 2.897 -0.594", "H -0.383 0.067 2.216", "H -1.422 1.064 1.658"], "saddle 1": ["N 1.106 -0.478 -0.656", "Si -0.626 -0.571 -0.484", "N -1.575 0.335 -1.620", "O -0.952 -2.127 -1.044", "N -1.171 -0.646 1.149", "Si -1.823 -2.000 1.985", "F -0.199 1.708 0.269", "O 0.175 1.502 -3.532", "O 1.447 1.500 2.322", "O 1.093 3.148 -1.423", "O 2.317 -1.185 1.738", "H 1.472 -0.993 -1.458", "H 1.485 0.467 -0.680", "H -2.356 -0.179 -2.029", "H -1.907 1.235 -1.279", "H -0.327 -2.823 -0.797", "H -1.076 0.218 1.679", "H -2.050 -1.600 3.398", "H -0.907 -3.174 1.974", "H -3.120 -2.473 1.427", "H -0.458 1.013 -2.944", "H 0.601 2.124 -2.904", "H 0.823 1.597 1.555", "H 1.784 0.585 2.235", "H 0.601 2.599 -0.742", "H 2.029 3.062 -1.187", "H 1.869 -1.025 0.855", "H 1.744 -1.819 2.195"], "intermediate 1": ["N -0.500 1.500 0.451", "Si 0.035 -0.128 0.859", "N 0.776 -1.113 -0.417", "O 1.582 0.526 1.420", "N -0.377 -0.884 2.384", "Si -1.777 -1.812 2.741", "F -1.567 -0.729 0.246", "O 2.946 2.038 -0.423", "O 0.580 2.436 -1.948", "O 0.500 -0.150 -2.964", "O -2.249 -0.419 -2.372", "H -1.508 1.629 0.393", "H -0.107 2.237 1.035", "H 0.291 -1.990 -0.603", "H 1.766 -1.317 -0.283", "H 2.186 -0.145 1.767", "H 0.276 -0.744 3.152", "H -1.647 -2.277 4.153", "H -3.061 -1.062 2.658", "H -1.933 -3.031 1.901", "H 2.220 2.259 -1.046", "H 2.490 1.484 0.259", "H 0.140 2.105 -1.111", "H 0.620 1.627 -2.501", "H 0.667 -0.500 -2.027", "H 1.070 -0.668 -3.550", "H -2.066 -0.533 -1.415", "H -1.352 -0.339 -2.758"], "saddle 2": ["N -0.729 -1.029 1.332", "Si -0.579 0.718 1.314", "N 0.995 1.473 1.499", "O -1.964 1.663 1.084", "N -0.373 0.700 -0.612", "Si -0.803 2.142 -1.531", "F -0.782 0.764 3.051", "O 0.631 -2.575 -2.168", "O -1.580 -1.288 -1.604", "O 3.138 -0.384 1.214", "O 1.497 -2.520 0.491", "H -1.076 -1.426 2.203", "H -1.246 -1.434 0.550", "H 1.172 1.920 2.396", "H 1.333 2.078 0.753", "H -2.376 1.947 1.912", "H 0.593 0.428 -0.826", "H -2.259 2.151 -1.792", "H -0.093 2.083 -2.836", "H -0.400 3.393 -0.847", "H -0.241 -2.078 -2.014", "H 1.152 -1.997 -2.744", "H -2.098 -1.009 -2.373", "H -1.002 -0.231 -1.102", "H 2.671 -1.194 0.907", "H 2.395 0.260 1.349", "H 1.285 -2.567 -0.470", "H 0.738 -1.989 0.862"], "intermediate 2": ["N -1.987 0.059 -1.253", "Si -1.551 0.415 0.407", "N -1.450 2.027 1.030", "O -1.056 -0.880 1.313", "N 0.420 0.688 -0.277", "Si 0.856 2.088 -1.290", "F -3.176 0.246 0.918", "O -1.198 -2.608 -1.839", "O 2.138 0.568 2.189", "O 1.403 -1.804 1.492", "O 1.419 -2.105 -1.046", "H -2.983 0.136 -1.456", "H -1.473 0.497 -2.014", "H -2.205 2.356 1.626", "H -0.572 2.463 1.297", "H -0.106 -1.214 1.354", "H 1.006 0.717 0.577", "H -0.205 2.308 -2.296", "H 1.000 3.264 -0.407", "H 2.140 1.816 -1.979", "H -1.537 -1.700 -1.623", "H -0.244 -2.546 -1.609", "H 1.567 0.855 2.917", "H 1.890 -0.406 2.022", "H 1.443 -2.574 2.075", "H 1.482 -2.075 -0.020", "H 2.282 -2.399 -1.368", "H 0.699 -0.191 -0.740"], "saddle 3": ["N -2.066 0.107 -1.195", "Si -1.712 0.368 0.492", "N -1.488 1.955 1.116", "O -1.093 -0.924 1.277", "N 0.525 0.725 -0.376", "Si 0.876 2.131 -1.367", "F -3.290 0.183 1.024", "O -1.022 -2.423 -1.992", "O 2.187 0.605 2.262", "O 1.344 -1.714 1.471", "O 1.598 -2.306 -1.025", "H -3.061 0.131 -1.416", "H -1.576 0.671 -1.886", "H -2.167 2.284 1.799", "H -0.569 2.337 1.314", "H -0.111 -1.209 1.324", "H 1.107 0.714 0.473", "H -0.180 2.259 -2.399", "H 0.879 3.320 -0.486", "H 2.190 2.031 -2.053", "H -1.410 -1.560 -1.696", "H -0.098 -2.406 -1.654", "H 1.518 0.942 2.875", "H 1.885 -0.340 2.035", "H 1.375 -2.453 2.094", "H 1.543 -2.144 -0.016", "H 2.104 -3.124 -1.136", "H 0.712 -0.159 -0.857"], "the products' complex": ["N -2.676 0.877 -0.393", "Si -1.146 1.635 -0.110", "N -0.782 1.621 1.585", "O -0.030 1.003 -1.034", "N 0.672 -1.462 0.598", "Si 1.800 -2.655 0.044", "F -1.292 3.250 -0.386", "O -2.096 -1.945 -0.008", "O -0.782 -1.029 -2.606", "O 2.032 2.130 1.844", "O 2.542 1.441 -0.841", "H -2.989 0.814 -1.363", "H -3.461 1.178 0.186", "H -0.842 0.714 2.050", "H -1.277 2.305 2.160", "H 2.965 0.574 -0.922", "H 0.580 -0.613 0.024", "H 1.788 -3.784 1.007", "H 1.367 -3.130 -1.293", "H 3.206 -2.176 -0.084", "H -2.367 -0.997 -0.086", "H -1.150 -1.891 0.274", "H -0.484 -0.250 -2.057", "H -1.279 -1.565 -1.963", "H 1.054 1.982 1.797", "H 2.335 1.896 0.939", "H 1.552 1.262 -0.941", "H 0.760 -1.186 1.577"], "saddle 4": ["N 1.315 0.795 -0.584", "Si -0.154 0.634 0.294", "N 0.004 2.434 1.026", "O -1.632 0.779 -0.275", "N 0.001 -0.189 1.812", "Si 1.413 -0.351 2.779", "F -0.063 -1.444 -0.651", "O -2.036 1.190 -2.809", "O -2.752 -1.632 -0.258", "O 1.928 -3.006 -0.098", "O -0.480 -1.117 -3.245", "H 1.570 0.072 -1.249", "H 1.638 1.710 -0.889", "H -0.083 3.153 0.299", "H -0.760 2.601 1.688", "H 0.878 2.625 1.528", "H -0.719 -0.893 1.975", "H 2.413 -1.339 2.278", "H 1.031 -0.782 4.148", "H 2.110 0.960 2.851", "H -1.861 1.070 -1.815", "H -1.591 2.016 -3.047", "H -1.865 -2.013 -0.408", "H -2.486 -0.667 -0.243", "H 1.166 -2.391 -0.290", "H 2.333 -2.643 0.703", "H -0.298 -1.274 -2.285", "H -1.022 -0.298 -3.234"], "intermediate 3": ["N 1.452 1.028 1.039", "Si 0.056 -0.414 0.448", "N -1.025 0.280 1.655", "O 0.046 0.253 -1.032", "N 1.245 -1.627 0.864", "Si 1.003 -3.329 0.821", "F -1.103 -1.670 0.121", "O -2.848 1.860 0.152", "O -2.274 0.359 -2.197", "O -0.269 2.891 -0.960", "O 2.318 0.274 -2.322", "H 2.286 0.978 0.447", "H 1.063 1.964 0.899", "H -1.683 -0.379 2.069", "H -0.633 0.854 2.399", "H -1.359 0.242 -1.763", "H 2.175 -1.332 1.149", "H 2.284 -3.964 1.243", "H 0.675 -3.869 -0.527", "H -0.050 -3.818 1.751", "H -2.215 1.345 0.723", "H 1.769 0.970 2.011", "H -2.673 -0.523 -2.190", "H 1.436 0.269 -1.824", "H -1.161 2.914 -0.569", "H -0.099 1.903 -1.023", "H 2.392 1.168 -2.684", "H -2.811 1.374 -0.701"], "saddle 5": ["N -1.573 -1.849 -1.658", "Si -0.497 -0.533 -1.383", "N -1.302 -0.479 0.543", "O -0.721 1.042 -1.543", "N 1.089 -0.975 -0.518", "Si 1.326 -2.666 -0.013", "F 0.285 -0.833 -2.896", "O -0.291 2.488 2.373", "O -2.025 2.627 0.108", "O 1.483 2.395 -0.793", "O 1.363 0.683 1.390", "H -1.643 -2.267 -2.581", "H -2.384 -2.056 -1.084", "H -1.481 -1.381 0.992", "H -0.675 0.043 1.164", "H -2.189 0.029 0.524", "H 1.847 -0.726 -1.165", "H 0.253 -3.015 0.941", "H 2.645 -2.754 0.656", "H 1.300 -3.562 -1.188", "H 0.379 1.817 2.029", "H 0.198 3.321 2.439", "H -1.459 2.626 0.909", "H -1.545 2.008 -0.527", "H 1.619 1.903 0.051", "H 0.669 1.943 -1.154", "H 2.079 0.418 1.985", "H 1.250 -0.244 0.400"], "intermediate 4": ["N -1.592 -1.853 -1.621", "Si -0.511 -0.537 -1.385", "N -1.243 -0.451 0.549", "O -0.705 1.038 -1.565", "N 1.112 -0.991 -0.548", "Si 1.344 -2.705 -0.069", "F 0.256 -0.875 -2.895", "O -0.347 2.536 2.360", "O -2.033 2.632 0.067", "O 1.506 2.357 -0.720", "O 1.302 0.716 1.467", "H -1.677 -2.291 -2.533", "H -2.387 -2.055 -1.023", "H -1.450 -1.344 1.003", "H -0.566 0.043 1.148", "H -2.106 0.098 0.558", "H 1.858 -0.732 -1.206", "H 0.283 -3.045 0.899", "H 2.677 -2.808 0.567", "H 1.279 -3.553 -1.275", "H 0.333 1.848 2.047", "H 0.145 3.368 2.422", "H -1.473 2.645 0.873", "H -1.542 2.016 -0.560", "H 1.590 1.859 0.132", "H 0.699 1.928 -1.119", "H 1.988 0.486 2.109", "H 1.260 -0.331 0.318"], "saddle 6": ["N 1.451 -0.028 0.501", "Si 0.289 -0.675 -0.562", "N -0.194 -2.086 0.604", "O -1.149 -0.110 -0.907", "N 1.179 0.880 -2.130", "Si 1.027 2.593 -1.754", "F 0.898 -1.714 -1.687", "O -2.555 0.540 1.325", "O 1.357 -0.866 3.532", "O -1.761 0.766 -3.284", "O -1.154 -1.074 2.942", "H 1.492 -0.303 1.484", "H 2.038 0.774 0.304", "H -0.605 -1.734 1.528", "H -0.908 -2.679 0.170", "H 0.590 -2.703 0.840", "H 2.141 0.592 -2.332", "H 1.322 3.459 -2.924", "H 2.003 2.891 -0.680", "H -0.349 2.863 -1.290", "H -2.093 -0.052 1.987", "H -2.078 0.338 0.477", "H 0.352 -0.941 3.364", "H 1.467 -0.067 4.067", "H -1.543 0.408 -2.362", "H -2.188 0.029 -3.743", "H -1.642 -1.719 3.473", "H 0.613 0.614 -2.941"]}, "run_times": ["search by a learned potential (OrbMol-v2) plus a model of solvation (28 atoms): 581 s on 32 vCPUs (AMD EPYC).", "convergence of saddles, with the descents to their ends, by B3LYP-D4 in C-PCM water, in PySCF, 9 runs (28 atoms): 380 to 1,801 s each on 8 vCPUs (AMD EPYC, Intel Xeon).", "relaxation of the lowest candidates by B3LYP-D4 in C-PCM water, in PySCF, 6 runs (28 atoms): 315 to 457 s each on 8 vCPUs (AMD EPYC, Intel Xeon).", "vibrations by B3LYP-D4 in C-PCM water, in PySCF, 13 runs (15 to 28 atoms): 123 to 1,115 s each on 16 vCPUs (AMD EPYC, Intel Xeon).", "def2-TZVPD single points in PySCF, in four functionals in SMD water, and in ωB97M-V also in C-PCM and a vacuum, 19 runs (2 to 28 atoms): 11 to 1,263 s each on 4 vCPUs (AMD EPYC, Intel Xeon).", "search by a learned potential (OrbMol-v2) plus a model of solvation, 2 runs (13 to 15 atoms): 139 to 417 s each on 16 vCPUs (AMD EPYC).", "relaxation of the lowest candidates by B3LYP-D4 in C-PCM water, in PySCF, 5 runs (2 to 15 atoms): 12 to 186 s each on 4 vCPUs (AMD EPYC).", "vibrations by B3LYP-D4 in C-PCM water, in PySCF, 4 runs (2 to 13 atoms): 7 to 176 s each on 4 vCPUs (AMD EPYC).", "search by a learned potential (OrbMol-v2) plus a model of solvation, 3 runs (2 to 10 atoms): 11 to 41 s each on 4 vCPUs (AMD EPYC)."]}